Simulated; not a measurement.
{"formula": "La2Mg6Ge3", "space_group": "P-62m", "property": "relaxed structure and formation energy", "method": {"name": "r²SCAN", "program": "dft", "known_error": "On alloys and other crystals with few anions or none in our tests, it missed measured formation enthalpies by 0.05 eV per atom and volumes by 1.5% on average. Its competing phases and elements may have used any of our builds. Put on one zero, their energies agreed within 0.13 meV per atom in nine of ten, but about one magnetic run in fifty ended in another state."}, "notes": ["A learned potential took the relaxation's first steps, and DFT finished it. No distortion of lower symmetry was looked for, except any that an order of spins or orbitals brings, so the crystal may be unstable against one.", "The hull is built from a list of measured and predicted phases of these elements, in the same method. Most of those were relaxed by a learned potential and then loosely by DFT, which in a few left the potential's cell as it was.", "The states at the Fermi level are averaged over about 0.1 eV.", "A label such as Mg1 counts that element's sites, in the structure's order.", "The formation energy is relative to double hcp La, hcp Mg and diamond Ge.", "Our list of phases has no other structure of this formula, so none was compared."], "structure": {"cell": {"a": 8.259, "c": 4.369}, "sites": [["La", "2c", "1/3", "2/3", 0], ["Mg", "3f", 0.2049, 0, 0], ["Mg", "3g", 0.7083, 0, 0.5], ["Ge", "3g", 0.388, 0, 0.5]], "relaxed_in": "r²SCAN", "before_relaxation": {"source": "a calculated one from the Alexandria database", "space_group": "P-62m", "cell": {"a": 8.277, "c": 4.378}, "sites": [["La", "2c", "1/3", "2/3", 0], ["Mg", "3f", 0.2047, 0, 0], ["Mg", "3g", 0.7105, 0, 0.5], ["Ge", "3g", 0.39, 0, 0.5]]}}, "values": {"formation_energy_eV_per_atom": -0.491, "energy_above_hull_meV_per_atom": 23, "cohesive_energy_eV_per_atom": 3.2, "band_gap_eV": 0.0, "states_at_fermi_level_per_eV_per_atom": 0.14, "unenhanced_sommerfeld_coefficient_mJ_per_K2_per_mol_of_atoms": 0.32, "density_g_per_cm3": 4.13, "volume_Å3_per_atom": 23.46, "magnetic_order": "none", "dimensions_of_bonding": 3, "is_polar": false, "nearest_neighbours_Å": {"Mg–Ge": 2.65, "La–Ge": 3.36}, "neighbours": {"La": "6 Ge at 3.36 Å and 9 Mg (3 at 3.41 and 6 at 3.66 Å)", "Mg1": "2 Ge at 2.66 Å (111° apart), 6 Mg (2 at 2.93 and 4 at 3.06 Å) and 2 La at 3.41 Å", "Mg2": "3 Ge (1 at 2.65 and 2 at 2.89 Å), 4 Mg at 3.06 Å and 4 La at 3.66 Å", "Ge": "5 Mg (1 at 2.65, 2 at 2.66 and 2 at 2.89 Å) and 4 La at 3.36 Å"}, "lowest_mixture_of_other_formulas": [{"formula": "La4Mg7Ge6", "space_group": "C2/m", "share_of_atoms": 0.773, "formation_energy_eV_per_atom": -0.665}, {"formula": "Mg", "share_of_atoms": 0.227}], "energy_above_that_mixture_meV_per_atom": 23}, "notes_on_the_results": {"notes": ["The relaxed crystal is itself among the listed phases, one built by analogy with a form of La₂Zn₆Ge₃.", "No moments survive from a start with parallel spins.", "It has no gap, as the valence and conduction bands overlap, by at least 0.66 eV."]}, "run_times": {"relaxation_and_ground_state": ["The learned potential PET-MAD, first guess at the structure, which DFT may not use (11 atoms): 11 s on 4 vCPUs (AMD EPYC).", "r²SCAN single point, 4 runs (11 atoms): from 13 s (200 k-points, light settings) to 33 s (396 k-points) on 4 vCPUs (AMD EPYC), summing to 1.7 min.", "r²SCAN relaxation (11 atoms, 225 k-points, 4 steps): 11 s on 16 vCPUs (AMD EPYC).", "r²SCAN single point with band energies, 2 runs (11 atoms, 225 k-points): 13 s (bands at 98 k-points) and 16 s (bands at 263 k-points) on 16 vCPUs (AMD EPYC).", "r²SCAN single point with band energies (11 atoms, 225 k-points, bands at 12 k-points): 18 s on 4 vCPUs (AMD EPYC).", "Together these used 19 vCPU-minutes."]}}